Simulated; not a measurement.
{"formula": "RbNaTiBr6", "space_group": "P312", "property": "effective masses", "method": {"name": "r²SCAN+rVV10 without spin–orbit coupling or phonons, as the bare bands' conductivity masses, averaged over each edge's carriers at 300 K", "program": "The DFT code and BoltzTraP2 26.3.1"}, "notes": ["A carrier's mass is the harmonic mean over directions.", "The distance to the next band is the least at one k-point, among the states within 0.1 eV of the edge.", "Coordinates of k are in the reciprocal axes of the conventional cell.", "The remaining notes are on the crystal's structure and ground state.", "The gap of a halide in r²SCAN+rVV10 is typically 25 to 35% too narrow, by our tests."], "caution": "Some of these results are doubtful; see the notes after them.", "values": {"electron_mass_mₑ": 9.5, "electron_masses_by_direction_mₑ": {"in the ab plane": 8.5, "along c": 12}, "electron_density_of_states_mass_mₑ": 9.3, "effective_density_of_conduction_states_at_300_K_per_cm3": 7.1e+20, "conduction_bottom_at": "Γ", "distance_to_the_next_conduction_band_eV": 0.0, "hole_mass_mₑ": 19, "hole_masses_by_direction_mₑ": {"in the ab plane": 25, "along c": 13}, "hole_density_of_states_mass_mₑ": 21, "effective_density_of_valence_states_at_300_K_per_cm3": 2.3e+21, "valence_top_at": "near k = (0.32, 0, 0)", "distance_to_the_next_valence_band_eV": 0.0}, "structure": {"cell": {"a": 7.176, "c": 6.987}, "sites": [["Rb", "1a", 0, 0, 0], ["Na", "1d", "1/3", "2/3", 0.5], ["Ti", "1f", "2/3", "1/3", 0.5], ["Br", "6l", 0.3921, 0.0401, 0.711]], "relaxed_in": "r²SCAN+rVV10", "starting_structure": "a calculated one from the Alexandria database"}, "ground_state": {"method": "r²SCAN+rVV10", "program": "dft", "energy_above_hull_meV_per_atom": 68, "magnetic_order": "none"}, "notes_on_the_results": {"on_the_method": {"known_error": "We have no test on bands as narrow as its electrons' and holes', whose masses depend strongly on the functional, and whose real carriers often hop as small polarons."}}, "run_times": {"this_property": ["r²SCAN+rVV10 single point with band energies, 2 runs (9 atoms, 4×4×4 k-mesh): 19 s (bands at 13 k-points) and 22 s (bands at 33 k-points) on 4 vCPUs (Intel Xeon).", "r²SCAN+rVV10 single point with band energies, 3 runs (9 atoms, 4×4×4 k-mesh): from 9 s (bands at 184 k-points) to 25 s (bands at 320 k-points) on 16 vCPUs, summing to 49 s.", "BoltzTraP2, band interpolation and Boltzmann transport (9 atoms, 9 bands, 194 irreducible k-points): 5 s on 4 vCPUs (AMD EPYC).", "Together these used 16 vCPU-minutes."]}}